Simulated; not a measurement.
{"formula": "NaMgSb", "space_group": "P4/nmm", "property": "Seebeck coefficient against doping and temperature", "of": {"carriers": "electrons"}, "method": {"name": "Boltzmann equation at a constant relaxation time, on r²SCAN's bands with spin–orbit coupling and without rVV10", "program": "The DFT code and BoltzTraP2 26.3.1", "known_error": "In our only tests with gaps over 1 eV in r²SCAN, on three oxides and TiCoSb, whose gaps reach 2.2 eV, it fell short of all 14 measured coefficients, typically by a third."}, "notes": ["Each mass is that of one parabolic band with as many electrons and the same conductivity or Seebeck coefficient.", "The values without an axis are for grains of all orientations side by side.", "While one sign of carrier conducts, the coefficient depends on how the relaxation time changes with energy, and not on its length. The second set of values has scattering in proportion to the density of states, which in doped crystals missed measurements by more, nearly always falling short, and sometimes had the wrong sign.", "The highest power factor is sought among the dopings of 10¹⁷ to 10²¹ per cm³ that give the coefficient the carriers' own sign, and leave the Fermi level within 0.5 eV of the gap.", "Doping only moves the Fermi level in the static crystal's bands, which is crude at 10²¹ per cm³. Phonon drag and polarons are left out, and whether the crystal can be so doped or so heated isn't calculated.", "The remaining notes are on the crystal's structure and ground state.", "The gap in r²SCAN+rVV10 is typically 20 to 30% too narrow, by our tests.", "With spin–orbit coupling a gap in r²SCAN+rVV10 is usually too narrow, so it needn't be nearer the real one than the gap without."], "structure": {"origin_choice": 2, "cell": {"a": 4.624, "c": 7.598}, "sites": [["Na", "2c", 0.25, 0.25, 0.3586], ["Mg", "2a", 0.75, 0.25, 0], ["Sb", "2c", 0.25, 0.25, 0.7736]], "relaxed_in": "r²SCAN+rVV10", "starting_structure": "a measured one from the Crystallography Open Database"}, "values": {"net_doping_per_cm3": [1e+18, 1e+19, 1e+20, 1e+21], "seebeck_coefficient_microvolt_per_K": {"300 K": [-503, -307, -131, -37], "600 K": [-598, -401, -212, -73], "900 K": [-655, -458, -266, -105]}, "seebeck_coefficient_with_scattering_by_density_of_states_microvolt_per_K": {"300 K": [-459, -265, -98, -19], "600 K": [-549, -352, -165, -42], "900 K": [-600, -404, -212, -64]}, "seebeck_coefficient_by_axis_microvolt_per_K": {"a": {"300 K": [-501, -306, -132, -39], "600 K": [-602, -405, -217, -77], "900 K": [-661, -465, -272, -110]}, "c": {"300 K": [-506, -310, -129, -30], "600 K": [-590, -392, -200, -61], "900 K": [-640, -442, -248, -89]}}, "conductivity_over_relaxation_time_1e18_per_ohm_m_s": {"300 K": [0.061, 0.61, 5.8, 55], "600 K": [0.058, 0.58, 5.7, 55], "900 K": [0.057, 0.57, 5.6, 54]}, "conductivity_over_relaxation_time_by_axis_1e18_per_ohm_m_s": {"a": {"300 K": [0.063, 0.63, 5.9, 63], "600 K": [0.061, 0.6, 6.0, 62], "900 K": [0.061, 0.61, 6.1, 62]}, "c": {"300 K": [0.057, 0.57, 5.5, 41], "600 K": [0.053, 0.53, 5.1, 40], "900 K": [0.049, 0.49, 4.8, 39]}}, "undoped_seebeck_coefficient_microvolt_per_K": {"600 K": -210, "900 K": -190}, "undoped_seebeck_coefficient_with_scattering_by_density_of_states_microvolt_per_K": {"600 K": 10, "900 K": -212}, "undoped_seebeck_coefficient_by_axis_microvolt_per_K": {"a": {"600 K": -51, "900 K": -82}, "c": {"600 K": -763, "900 K": -588}}, "undoped_conductivity_over_relaxation_time_1e18_per_ohm_m_s": {"600 K": 2.4e-05, "900 K": 0.0033}, "undoped_conductivity_over_relaxation_time_by_axis_1e18_per_ohm_m_s": {"a": {"600 K": 2.8e-05, "900 K": 0.0039}, "c": {"600 K": 1.6e-05, "900 K": 0.0021}}, "undoped_carriers_of_each_sign_per_cm3": {"600 K": 240000000000000.0, "900 K": 3.6e+16}, "fermi_level_above_the_conduction_band_bottom_eV": {"300 K": [-0.09, -0.03, 0.06, 0.3], "600 K": [-0.23, -0.11, 0.03, 0.29], "900 K": [-0.39, -0.22, -0.02, 0.28]}, "conductivity_mass_in_electron_masses": {"300 K": [0.46, 0.46, 0.49, 0.51], "600 K": [0.49, 0.49, 0.49, 0.52], "900 K": [0.5, 0.5, 0.5, 0.52]}, "seebeck_mass_in_electron_masses": {"300 K": [1.1, 1.1, 1.1, 1.2], "600 K": [1.1, 1.1, 1.1, 1.3], "900 K": [1.2, 1.2, 1.2, 1.3]}, "highest_power_factor_over_relaxation_time_1e10_W_per_m_K2_s": {"300 K": 10, "600 K": 32, "900 K": 60}, "doping_at_that_power_factor_per_cm3": {"300 K": 1e+20, "600 K": 4e+20, "900 K": 8e+20}, "seebeck_coefficient_at_that_power_factor_microvolt_per_K": {"300 K": -124, "600 K": -115, "900 K": -120}, "gap_of_these_bands_eV": 1.3}, "ground_state": {"method": "r²SCAN+rVV10", "program": "dft", "energy_above_hull_meV_per_atom": 0, "magnetic_order": "none"}, "notes_on_the_results": {"notes": ["The bands have a gap of 1.30 eV, against a gap of 1.49 eV without spin–orbit coupling.", "Within 0.3 eV of their bottom, the conduction bands have minima at a point near k = (0.44, 0.44, 0) (4 valleys) and at a point near k = (0, 0, 0.1) (2 valleys, 0.13 eV higher). Here k is in the reciprocal axes of the conventional cell. Valleys with a barrier of under 15 meV between them count as one. Where two bands cross, the interpolation can make the crossing look like a valley.", "The sums count the calculated bands' states within 1.2 eV of the band edges, with BoltzTraP2's limit on the Fermi function's argument (fd._FD_XMAX) set to 60. For the second set, our script finds the mean squared velocity at each energy in bins of 0.005 meV, on up to eight randomly shifted k-meshes.", "BoltzTraP2 interpolated the bands from 305 k-points that symmetry leaves distinct, and misses further points near the edges by about 1 meV. As a check, the sums were repeated with those further points in the interpolation, with other random shifts. That changes the given tables of Seebeck coefficients and conductivities by 7% or less, with a coefficient's size taken as at least 86 μV/K and at most 500.", "The undoped values hang on the gap, and the coefficient above all on the assumption that electrons and holes have the same relaxation time. At 600 K the two sets disagree even in its sign, so the bands alone don't settle it. At 600 and 900 K they hold only for a perfect crystal, since a real one's defects can outnumber so few carriers. At 300 K so few carriers cross the gap that they aren't given."]}, "run_times": {"this_property": ["r²SCAN single point, 2 runs (6 atoms): 4 s (75 k-points) and 7 s (256 k-points) on 4 vCPUs (AMD EPYC).", "r²SCAN single point with band energies, 4 runs (6 atoms, 75 k-points): from 5 s (bands at 23 k-points) to 7 s (bands at 33 k-points) on 4 vCPUs (AMD EPYC), summing to 24 s.", "r²SCAN+SOC single point with band energies, 3 runs (6 atoms, 75 k-points): from 8 s (bands at 129 k-points) to 17 s (bands at 154 k-points) on 16 vCPUs, summing to 34 s.", "r²SCAN+SOC single point with band energies (6 atoms, 75 k-points, bands at 15 k-points): 13 s on 4 vCPUs (Intel Xeon).", "BoltzTraP2, band interpolation and Boltzmann transport, 2 runs (6 atoms, 8 bands): 23 s (305 irreducible k-points) and 25 s (337 irreducible k-points) on 4 vCPUs (AMD EPYC).", "BoltzTraP2, band interpolation and search for valleys (6 atoms, 8 bands, 305 irreducible k-points): 10 s on 4 vCPUs (AMD EPYC).", "Together these used 16 vCPU-minutes."]}}